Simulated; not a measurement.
{"formula": "Cr5Ir", "space_group": "P4/mmm", "property": "magnetocrystalline anisotropy and orbital moments", "method": {"name": "r²SCAN with spin–orbit coupling, in the projected form, by second variation, summed by tetrahedra", "program": "dft", "known_error": "On 20 ferromagnetic metals in our tests, given their measured structures and orders, it had the measured easy direction for 16 and the anisotropy constant within a factor of two for 10, but another order can reverse its sign. r²SCAN has no unique form for spins that can tilt. On 60 random magnets with small cells, in the DFT code but with smearing, older PAW data and coarser k-meshes, the spin–orbit part in its multicollinear form, which we trust less, differed from the projected form's by a median of 21%, and had the other sign for 6. In the projected form, second variation came within 10% of self-consistent runs for 56 of the 58 of those that had both."}, "notes": ["With so heavy an element, second variation can be a third off a self-consistent result.", "The anisotropy is for 0 K, and includes the dipolar energy. We haven't tested the orbital moments against measurements.", "The remaining notes are on the crystal's structure and ground state.", "r²SCAN puts the magnetic metals Cr, Fe and Co too low in energy beside many of their compounds, so one that has been made can seem unstable, most of all where that element is among its competing phases.", "r²SCAN can give a metal moments that are too large, or that the real one lacks, and can choose the wrong order.", "r²SCAN's large moments on Cr made several metals' volumes over 5% too large in our tests."], "values": {"anisotropy_constant_MJ_per_m3": -6.02, "anisotropy_energy_meV_per_magnetic_atom": -0.59, "easy_plane_at_right_angles_to": "c", "direction_is_clear_of_the_k_point_error": true, "field_that_turns_it_out_of_the_plane_T": 34, "spin_magnetisation_T": 0.44, "orbital_moments_μB": {"spins along c": {"Cr1": -0.013, "Cr2": 0.046, "Cr3": -0.021, "Ir": -0.151}, "spins along [110]": {"Cr1": -0.011, "Cr2": 0.052, "Cr3": -0.006, "Ir": -0.143}}}, "structure": {"cell": {"a": 2.956, "c": 9.037}, "sites": [["Cr", "1a", 0, 0, 0], ["Cr", "2g", 0, 0, 0.3209], ["Cr", "2h", 0.5, 0.5, 0.164], ["Ir", "1d", 0.5, 0.5, 0.5]], "relaxed_in": "r²SCAN", "starting_structure": "a calculated one from the Alexandria database"}, "ground_state": {"method": "r²SCAN", "program": "dft", "energy_above_hull_meV_per_atom": 100, "magnetic_order": "ferrimagnetic"}, "notes_on_the_results": {"notes": ["In the calculated order, spins are opposed in all of the Cr2–Cr3 pairs at 2.53 Å and in all of the Cr1–Cr3 pairs at 2.56 Å. An element's sites are numbered as they come in the structure. The real crystal's pattern can be another.", "Spin–orbit coupling is added to the collinear state by second variation. In r²SCAN the spin moments within atomic spheres are Cr1 2.47, Cr2 2.53, Cr3 −2.39, Ir 0.15 μB.", "The spins lie in the plane at right angles to c. Along c they cost 0.59 meV per magnetic atom more, so K = −6.02 MJ/m³, to within about 0.75 from the k-points and how they are summed.", "In meV per magnetic atom, the energy along [110] less that along c is made of −0.43 from spin–orbit coupling in second variation with smearing, −0.15 from removing the smearing and −0.01 from the dipolar fields between the atoms (without a sample's shape). Half the change in each element's spin–orbit energy is Cr +0.02, Ir −0.40. That splits what two elements cause together equally between them, and would add up to the first part if second order were exact.", "Orbital moments are means over a site's atoms, projected on orthogonalised (Löwdin) atomic orbitals, in second variation, and positive where parallel to the atom's spin.", "As a magnet it has no easy axis, and so no magnetic hardness.", "The dipolar part is summed over the spin density of the run without spin–orbit coupling. It leaves out each atom's field on itself, taking an atom to be all the points that lie nearest to it.", "In its projected form, r²SCAN sees the spin density only along the direction that is being tested, so a tilt of the spins away from that direction has no exchange field.", "The finest k-mesh has 13,122 points. The directions' energies are summed on it by tetrahedra, which have no smearing but converge more slowly with the k-mesh. The density, the spin and orbital moments and the elements' shares have a Gaussian smearing of 0.1 eV. The PAW data and the cutoff, of 627 eV, are the defaults of the DFT code."]}, "run_times": {"this_property": ["r²SCAN single point (6 atoms, 486 k-points, spin-polarised): 28 s on 4 vCPUs (Intel Xeon).", "NumPy and SciPy, dipolar sum over the spin density: 11 s on 4 vCPUs (Intel Xeon).", "r²SCAN single point with force-theorem magnetic anisotropy, continued from the converged state, 2 runs (6 atoms, 486 k-points, spin-polarised): 5.8 min (3,888-point k-mesh for the non-self-consistent bands) and 10 min (13,122-point k-mesh for the non-self-consistent bands) on 4 vCPUs (Intel Xeon).", "Together these used 68 vCPU-minutes."]}}